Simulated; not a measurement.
{"formula": "KAgSnBr6", "space_group": "P-31c", "property": "Mössbauer parameters", "of": {"nucleus": "119Sn"}, "method": {"name": "r²SCAN+rVV10", "program": "dft", "known_error": "In our tests its isomer shifts missed 27 measured ones by 0.12 mm/s on average, and its splittings were typically a quarter off, and too large for tin(II)."}, "notes": ["The parameters are for atoms at rest. Velocities are for the γ ray of 23.87 keV. The splitting has the sign of eQVzz, for the excited level's tabulated quadrupole moment Q of −132 mb (Stone, IAEA, INDC(NDS)-0833, 2021).", "The isomer shift is against CaSnO₃ or SnO₂, from the density at the nucleus by a straight line that is fitted to the measured shifts of 27 sites. How well it ranks similar crystals hasn't been tested.", "Spin–orbit coupling is left out, which can move the gradients at and beside Sn. In our tests it moved some heavy elements' by next to nothing, and Bi's in Bi₂Se₃ by over half.", "The remaining notes are on the crystal's structure and ground state.", "r²SCAN+rVV10 puts Cu's and Ag's filled d levels too high, so such a compound's gap is typically 1 to 2 eV too narrow, and can close."], "structure": {"cell": {"a": 7.139, "c": 13.476}, "sites": [["K", "2b", 0, 0, 0], ["Ag", "2c", "1/3", "2/3", 0.25], ["Sn", "2d", "2/3", "1/3", 0.25], ["Br", "12i", 0.0236, 0.3805, 0.6359]], "relaxed_in": "r²SCAN+rVV10", "starting_structure": "a calculated one from the Alexandria database"}, "values": {"sites": {"Sn": {"isomer_shift_mm_per_s": 1.07, "quadrupole_splitting_mm_per_s": 0.03, "Vzz_1e21_V_per_m2": -0.31, "asymmetry": 0, "Vzz_axis": "along c"}}}, "ground_state": {"method": "r²SCAN+rVV10", "program": "dft", "energy_above_hull_meV_per_atom": 50, "magnetic_order": "none"}, "notes_on_the_results": {"notes": ["By Löwdin's projections, Sn's valence shell holds 1.18 s and 1.87 p electrons, of which the p orbital along the axis of Vzz holds 0.62 electrons, and the two across it 0.62 each on average. These counts move charge from anions to cations, so they compare only between sites with like neighbours, and to about 0.03 electron. In our tests an imbalance of under 0.2 electron followed the gradient poorly. In a few test crystals an s electron was worth about +3.6 mm/s of shift, and a p electron −0.4."]}, "run_times": {"this_property": ["r²SCAN+rVV10 single point with electric field gradients (18 atoms, 75 k-points): 12 s on 16 vCPUs (Intel Xeon).", "r²SCAN+rVV10 single point (18 atoms, 75 k-points): 7 s on 16 vCPUs (AMD EPYC).", "Together these used 5.1 vCPU-minutes."]}}